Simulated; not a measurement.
{"formula": "ScFe3Co8Ga4", "space_group": "R-3m", "property": "orbital make-up of the electronic states", "method": {"name": "r²SCAN, with Löwdin's projections of the states", "program": "our DFT code", "known_error": "In our tests on 61 crystals, our DFT code and VASP agreed within 0.05 eV on a centre and 1 point on a share nine times in ten, but another choice of orbitals often changes a share by 10 to 60% of itself, and typically moves a centre by 0.1 eV, or by 0.3 for an early metal's d and 0.7 for a metal's p."}, "notes": ["Our DFT code projects the states on free atoms' orbitals, made orthogonal by Löwdin's method, and our own script averages over energy, so counts and shares are approximate.", "A shell's centre is the mean energy of the middle 80% of its filled states, over all its element's atoms, and its marks are the means around their 10% and 90% points. Its count includes its share of the bonds, so a formally empty shell has one too.", "Energies are from the Fermi level, and states are counted down to −12 eV, or −17 for Sc 3d, Ga 4s and Ga 4p. A shell may have gaps between its marks, so its centre is a mean and needn't be a level. Weight in a distant band can pull a mark far out, and the centre too.", "Densities of states are of both spins, and are converged to about 5%, except beside narrow peaks and in dips. Those at the Fermi level are averaged over about 0.1 eV, so beside a steep edge they take in its tail.", "The rest of the states lies in shells that aren't named, such as most elements' outer s, or in no orbital, as between the atoms. Most metals' empty p shells aren't projected on, so their neighbours' counts and shares take in part of that weight.", "The d shell of Sc is wide enough to take in part of the neighbours' states, so its weight in the filled states and at the Fermi level can be too high.", "The remaining notes are on the crystal's structure and ground state.", "r²SCAN puts the magnetic metals Cr, Fe and Co too low in energy beside many of their compounds, so one that has been made can seem unstable, most of all where that element is among its competing phases.", "r²SCAN can give a metal moments that are too large, or that the real one lacks, and can choose the wrong order."], "structure": {"cell": {"a": 4.049, "c": 39.923}, "sites": [["Sc", "3a", 0, 0, 0], ["Fe", "3b", 0, 0, 0.5], ["Fe", "6c", 0, 0, 0.2485], ["Co", "6c", 0, 0, 0.0654], ["Co", "6c", 0, 0, 0.1872], ["Co", "6c", 0, 0, 0.3095], ["Co", "6c", 0, 0, 0.4388], ["Ga", "6c", 0, 0, 0.1261], ["Ga", "6c", 0, 0, 0.3768]], "relaxed_in": "r²SCAN", "starting_structure": "a calculated one from the Materials Project"}, "values": {"filled_shells": {"Sc 3d": {"electrons_per_atom": 2.1, "centre_eV": -2.39, "lower_mark_eV": -5.8, "upper_mark_eV": -0.8}, "Fe 3d": {"electrons_per_atom": 6.6, "centre_eV": -3.09, "lower_mark_eV": -4.9, "upper_mark_eV": -1.4}, "Co 3d": {"electrons_per_atom": 7.9, "centre_eV": -1.84, "lower_mark_eV": -3.8, "upper_mark_eV": -0.6}, "Ga 4s": {"electrons_per_atom": 1.2, "centre_eV": -7.56, "lower_mark_eV": -9.4, "upper_mark_eV": -3.5}, "Ga 4p": {"electrons_per_atom": 2.7, "centre_eV": -3.74, "lower_mark_eV": -6.3, "upper_mark_eV": -1.2}}, "states_at_the_fermi_level_per_eV_per_atom": 0.42, "mean_states_per_eV_per_atom_in_ranges_from_the_fermi_level": {"−1.5 to 0 eV": 1.28, "−0.3 to 0 eV": 0.68, "0 to 0.3 eV": 0.31, "0 to 1.5 eV": 0.53}, "shares_at_the_fermi_level_percent": {"Co 3d": 64, "Ga 4p": 13, "Fe 3d": 8, "Sc 3d": 4, "Ga 4s": 2, "the rest": 9}, "states_at_the_fermi_level_per_eV_per_atom_of_its_element": {"Sc 3d": 0.24, "Fe 3d": 0.17, "Co 3d": 0.54, "Ga 4s": 0.031, "Ga 4p": 0.22}}, "ground_state": {"method": "r²SCAN", "program": "our DFT code", "energy_above_hull_meV_per_atom": 35, "magnetic_order": "ferromagnetic"}, "notes_on_the_results": {"notes": ["Within 1.5 eV of the Fermi level the density of states, per eV and atom and averaged over about 0.1 eV, is highest (1.98) at the lower end of that range. Within 1.5 eV of the Fermi level it is lowest (0.15) at +0.70 eV."]}, "run_times": {"this_property": ["Our DFT code, r²SCAN single point with density of states (16 atoms, 10×10×10 k-mesh, 19×19×19 k-mesh for the density of states, spin-polarised): 9.5 min on 16 vCPUs (AMD EPYC)."]}}